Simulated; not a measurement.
{"formula": "K2Na2P4O12·2H2O", "space_group": "P-1", "property": "a calculation that gave no result", "of": {"calculation": "Bader's analysis"}, "method": {"name": "Bader's analysis, for the crystal as relaxed in r²SCAN", "program": "dft"}, "notes": ["The remaining notes are on the crystal's structure and ground state.", "The gap in r²SCAN is typically 20 to 30% too narrow, by our tests."], "structure": {"cell": {"a": 7.867, "b": 7.886, "c": 11.284, "alpha": 73.34, "beta": 84.43, "gamma": 90.12}, "sites": [["K", "2i", 0.161, 0.237, 0.0622], ["K", "2i", 0.275, 0.3561, 0.4368], ["Na", "2i", 0.167, 0.8527, 0.5785], ["Na", "2i", 0.3765, 0.7903, 0.0765], ["H", "2i", 0.3121, 0.9989, 0.3444], ["H", "2i", 0.4797, 0.0388, 0.3881], ["H", "2i", 0.4548, 0.7791, 0.8416], ["H", "2i", 0.488, 0.4103, 0.1187], ["P", "2i", 0.0085, 0.5266, 0.2091], ["P", "2i", 0.0531, 0.8421, 0.2913], ["P", "2i", 0.2837, 0.0673, 0.7897], ["P", "2i", 0.3547, 0.4482, 0.7126], ["O", "2i", 0.0084, 0.1273, 0.588], ["O", "2i", 0.0327, 0.6311, 0.3116], ["O", "2i", 0.0347, 0.337, 0.2724], ["O", "2i", 0.0776, 0.0782, 0.8121], ["O", "2i", 0.1071, 0.6176, 0.0884], ["O", "2i", 0.1918, 0.4431, 0.8127], ["O", "2i", 0.2259, 0.9086, 0.2292], ["O", "2i", 0.3254, 0.9282, 0.7268], ["O", "2i", 0.3339, 0.2555, 0.6885], ["O", "2i", 0.3357, 0.582, 0.5922], ["O", "2i", 0.3497, 0.0576, 0.9103], ["O", "2i", 0.3574, 0.0317, 0.4126], ["O", "2i", 0.4906, 0.3032, 0.0921], ["O", "2i", 0.4892, 0.5509, 0.223]], "relaxed_in": "r²SCAN", "starting_structure": "a measured one from the Crystallography Open Database"}, "ground_state": {"method": "r²SCAN", "program": "dft", "energy_above_hull_meV_per_atom": 21, "magnetic_order": "none"}, "notes_on_the_results": {"notes": ["The DFT code has no result, since this run didn't finish."]}, "run_times": {"this_calculation": ["r²SCAN single point with Bader charges, stopped by an error, 3 runs (52 atoms, 72 k-points): 81 s to 2.7 min each on 16 vCPUs (AMD EPYC), summing to 5.8 min."]}}